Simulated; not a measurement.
{"material": "A free film of tetragonal (P4₂/nmc) Hf0.5Zr0.5O2 with (110) faces, 2 layers of cations thick, at its crystal's own lattice, with 2 × (H2O taken up) on each face of the cell", "series": ["A free film of tetragonal (P4₂/nmc) Hf0.5Zr0.5O2 with (110) faces, 2 layers of cations thick, at its crystal's own lattice, with both faces ended alike. What changes is the ending.", "A free film of tetragonal (P4₂/nmc) Hf0.5Zr0.5O2 with (110) faces, at its crystal's own lattice, with 2 × (H2O taken up) on each face of the cell. What changes is the thickness.", "A free film of a compound in the phase tetragonal (P4₂/nmc) with (110) faces, 2 layers of cations thick, at its crystal's own lattice, with 2 × (H2O taken up) on each face of the cell. What changes is the compound.", "A free film of Hf0.5Zr0.5O2 with faces that come from the fluorite cube's {100}, 2 layers of cations thick, at its crystal's own lattice, with 2 × (H2O taken up) on each face of the cell. What changes is the phase and its face."], "method": "Plane-wave PAW DFT in VASP 6.6.1, with static nuclei and a 600 eV cutoff, on a neutral periodic film of Hf2Zr2O12H8 with 14 Å of vacuum and a dipole correction. It was cut from the crystal's r²SCAN+rVV10 structure (indexed on a cell of 3.580, 3.580 and 5.181 Å at 90.0°, 90.0° and 90.0°), with a face of 5.062 × 5.181 Å at 90.0°. Hf and Zr fill alternate planes, which cross the film. Energies are on a 2×2 k-mesh that is shifted off Γ. Levels are on a 2×2 one with Γ, which can miss a band's edge, and so are HSE06's energies, as differences from r²SCAN+rVV10's. One-shot HSE06 is HSE06's energy and levels on r²SCAN+rVV10's orbitals, without self-consistency. There is no vibrational energy, substrate or electrode. The learned potential PET-MAD, with an electrostatic term of ours, relaxed 543 arrangements of a face on 1 cut of the crystal, with the inside held, and then 12 whole films. It also relaxed 1 start made from the forms that like films take at another thickness or strain, in a smaller cell or in a like compound, or from its own with Hf and Zr exchanged. With steps from PET-MAD, r²SCAN+rVV10 relaxed 1 structure. No larger cell was searched, and no other phase unless this film or a like one fell into it. Every atom was free, with no symmetry. The other functionals' values are single points on that structure and on its crystal's. By our own marks, a film keeps its phase if at most a twentieth of its middle layers' bonds break, as few are new, and as vectors they lie within 0.3 Å of the crystal's on average, and keep 40% of the differences between their lengths. A bond that moves by over 1.2 Å counts as broken.", "known_errors": ["r²SCAN+rVV10's adsorption energies of water, with no vibrations, against 10 heats measured on oxides' powders: 39% off on average (our mark is 25%), and 10 are too large in size; the changes between them are 59% off (mark 50%), and 26 of 33 go the right way. This missed our marks.", "r²SCAN+rVV10's adsorption energies of water and ammonia, with no vibrations, against 6 from thermal desorption off single faces of TiO2 and MgO: 24% off on average (our mark is 25%), and 5 are too large in size; the changes between them are 40% off (mark 50%), and 6 of 6 go the right way. This met our marks.", "r²SCAN+rVV10's surface energies with water, against 7 measured on powders: 62% off on average (our mark is 25%), and 0 are too large in size; the changes between them are 92% off (mark 50%), and 13 of 17 go the right way. This missed our marks.", "The crystals' ionisation energies in HSE06, one-shot or self-consistent, against 9 from photoemission on oxides and GaN: 7% off on average (our mark is 10%), and 3 are too large in size; the changes between them are 71% off (mark 50%), and 24 of 27 go the right way. This missed our marks.", "A search with twice the effort, from another seed, found a lower form, by over 0.02 J/m², in 3 of 34 films with an ending or moved ions that keep their phase. The largest gain was 0.09 J/m², or 8% of their mean surface energy.", "The records give the forms so found, but a film with no such start may have missed as much.", "With hydrogen on the faces, the levels depend on which of several nearly tied arrangements is lowest. In 33 of our first 94 watered films with several forms, those within 0.1 eV of each other differed by over 0.5 eV in the vacuum's step, and by up to 1.9 eV, or 30% of an ionisation energy.", "In PBEsol, Quantum ESPRESSO's energies for each area differ from VASP's by 1.1% on average, in 82 of our bare films.", "On average over the 306 of our bare Hf0.5Zr0.5O2 films that had both, one-shot HSE06 differs from self-consistent HSE06 by 0.2% in the energy for each area, +0.05 eV (+0.6%) in the ionisation energy and +0.13 eV (+2.4%) in the gap."], "doubts": ["Some of these results are doubtful; see the notes after them."], "thickness_at_the_crystal's_density_nm": 0.51, "r²SCAN+rVV10_phase": "Of the 16 bonds that its middle has as cut, it has broken 0, and it has made 0 new. As vectors they lie 0.13 Å from the crystal's, and have 109% of the differences between their lengths. The coordination there is 7.0. So it keeps its phase.", "energies": {"about": "The film's energy over that of its crystal and the gases, for the area of its two faces, so it's their mean. The cell takes up 4 H2O, as free molecules at 0 K.", "surface_energy_J_per_m2": {"r²SCAN+rVV10": -0.235, "r²SCAN": -0.259, "PBEsol": -0.294, "LDA": -0.633, "one-shot HSE06": -0.119, "HSE06": -0.123}, "the_compound's_usual_phase": "monoclinic (P2₁/c)", "the_film's_energy_over_that_phase's_crystal_and_the_gases_meV_per_cation": {"r²SCAN+rVV10": -97.4, "r²SCAN": -98.3, "PBEsol": -134.4, "LDA": -433.7, "one-shot HSE06": 28.6, "HSE06": 24.2}, "its_own_crystal's_part_of_that_meV_per_cation": {"r²SCAN+rVV10": 94.9, "r²SCAN": 114.1, "PBEsol": 106.6, "LDA": 84.7, "one-shot HSE06": 125.9, "HSE06": 124.8}, "coverage": "7.63 × (H2O taken up) per nm²", "energy_of_the_change_from_the_bare_film_eV": {"for": "each (H2O taken up)", "r²SCAN+rVV10": -2.857, "r²SCAN": -2.68, "PBEsol": -2.609, "LDA": -3.141, "one-shot HSE06": -2.497, "HSE06": -2.494, "methods_agree_on_the_sign": "yes"}}, "r²SCAN+rVV10_stress": {"about": "The film's stress beyond its crystal's, as the mean of its two faces. It's positive where a face would shrink, and x is along the cell's first axis.", "surface_stress_N_per_m": {"xx": -0.67, "yy": -0.76, "xy": 0.03}}, "levels_eV": {"the_top's_vacuum_over_the_bottom's": {"r²SCAN+rVV10": -0.02, "r²SCAN": -0.02, "PBEsol": -0.01, "LDA": -0.01, "HSE06": -0.02}, "about_the_edges": "Against the vacuum beside each face. The film's own edges are its last filled and first empty levels, wherever in the film they lie. The crystal's edges are those of the bulk, placed by the mean potential at the middle layers' cations, so they leave out surface states and confinement.", "the_film's_own_edges": {"r²SCAN+rVV10": {"top": {"ionisation_energy": 5.64, "electron_affinity": 0.8}, "bottom": {"ionisation_energy": 5.65, "electron_affinity": 0.81}, "gap": 4.84}, "one-shot HSE06": {"top": {"ionisation_energy": 6.4, "electron_affinity": 0.55}, "bottom": {"ionisation_energy": 6.41, "electron_affinity": 0.56}, "gap": 5.85}, "HSE06": {"top": {"ionisation_energy": 6.36, "electron_affinity": 0.74}, "bottom": {"ionisation_energy": 6.38, "electron_affinity": 0.76}, "gap": 5.62}}, "the_crystal's_edges": {"r²SCAN+rVV10": {"top": {"ionisation_energy": 5.9, "electron_affinity": 1.09}, "bottom": {"ionisation_energy": 5.92, "electron_affinity": 1.11}, "gap": 4.81}, "one-shot HSE06": {"top": {"ionisation_energy": 6.61, "electron_affinity": 0.58}, "bottom": {"ionisation_energy": 6.62, "electron_affinity": 0.59}, "gap": 6.03}, "HSE06": {"top": {"ionisation_energy": 6.59, "electron_affinity": 0.65}, "bottom": {"ionisation_energy": 6.6, "electron_affinity": 0.67}, "gap": 5.94}}, "change_in_the_crystal's_ionisation_energy_from_the_bare_film_as_the_faces'_mean": {"r²SCAN+rVV10": -2.83, "one-shot HSE06": -2.84, "HSE06": -2.91, "methods_agree_on_the_sign": "yes"}}, "r²SCAN+rVV10_structure": {"about": "Coordinations are Hoppe's effective ones, with their weighted bond lengths. An anion's charge is Bader's, with its hydrogens'. A face's anions are those down to 1.2 Å under its outer layer of cations.", "space_group_within_0.05_A": "P2_1", "its_cut_leaves_two_like_faces": true, "the_crystal": {"coordination": 6.7, "bond_A": 2.15, "bader_charge_e": 2.68, "anions": ["8 O on 4 cations at 2.22 Å, -1.34 e"]}, "layers_of_cations_from_the_top": {"coordination": [7.0, 7.0], "bond_A": [2.166, 2.168], "bader_charge_e": [2.7, 2.7]}, "spacings_between_them_A": [2.551], "their_changes_from_the_crystal's_percent": [0.8], "each_face's_anions_and_any_foreign_ones_inside": {"top": ["1 O on 4 cations at 2.23 Å, -1.32 e", "4 OH on 2 cations at 2.21 Å, -0.69 e"], "bottom": ["1 O on 4 cations at 2.23 Å, -1.32 e", "4 OH on 2 cations at 2.21 Å, -0.69 e"]}, "cell_A": [[5.062, 0.0, 0.0], [0.0, 5.181, 0.0], [0.0, 0.0, 20.7]], "fractional_positions": {"H": "0.2541 0.7507 0.6627; 0.2618 0.2536 0.6611; 0.5596 0.9795 0.6253; 0.9502 0.4767 0.6249; 0.4510 0.5199 0.3750; 0.0598 0.0176 0.3749; 0.7635 0.7431 0.3391; 0.7549 0.2469 0.3373", "O": "0.1960 0.6761 0.6226; 0.3192 0.1812 0.6207; 0.6878 0.8430 0.6138; 0.8198 0.3440 0.6125; 0.2638 0.8013 0.5053; 0.2617 0.3032 0.5026; 0.7604 0.6918 0.4975; 0.7656 0.1935 0.4944; 0.3205 0.6526 0.3874; 0.1885 0.1540 0.3863; 0.8202 0.8155 0.3795; 0.6966 0.3207 0.3774", "Hf": "0.5062 0.5154 0.5622; 0.0072 0.4813 0.4380", "Zr": "0.0014 0.0101 0.5612; 0.5016 0.9859 0.4388"}}, "notes_on_the_results": {"doubts": ["The bare film keeps this phase only while its symmetry is held, and the ending's energy counts from that held film."]}, "run_times": ["a crystal's r²SCAN+rVV10 relaxation in VASP, with steps from PET-MAD, 5 runs (12 to 24 atoms): 246 to 776 s each on 16 vCPUs (AMD EPYC, Intel Xeon).", "a search of the faces with the learned potential PET-MAD, 5 runs (12 to 24 atoms): 86 to 167 s each on 16 vCPUs (AMD EPYC, Intel Xeon).", "a film's r²SCAN+rVV10 relaxation in VASP, with steps from PET-MAD, 4 runs (12 atoms): 205 to 1,462 s each on 8 vCPUs (AMD EPYC, Intel Xeon).", "a film's r²SCAN+rVV10 relaxation in VASP, with steps from PET-MAD (24 atoms): 217 s on 16 vCPUs (AMD EPYC).", "relaxations with the learned potential PET-MAD, 3 runs (12 to 24 atoms): 35 to 41 s each on 8 vCPUs (AMD EPYC, Intel Xeon).", "a film's single points in VASP, in r²SCAN+rVV10, r²SCAN, PBEsol and the LDA, with Bader's charges by critic2 (24 atoms): 231 s on 16 vCPUs (AMD EPYC).", "a film's one-shot HSE06 single point in VASP, after one in r²SCAN+rVV10, 2 runs (12 to 24 atoms): 98 to 167 s each on 16 vCPUs (AMD EPYC).", "a film's HSE06 single point in VASP, after one in r²SCAN+rVV10, 2 runs (12 to 24 atoms): 221 to 403 s each on 16 vCPUs (Intel Xeon).", "a crystal's single points in VASP, in r²SCAN+rVV10, r²SCAN, PBEsol and the LDA, with Bader's charges by critic2 (12 atoms): 136 s on 8 vCPUs (Intel Xeon).", "a crystal's one-shot HSE06 single point in VASP, after one in r²SCAN+rVV10, 3 runs (12 atoms): 97 to 210 s each on 8 vCPUs (AMD EPYC).", "a crystal's HSE06 single point in VASP, after one in r²SCAN+rVV10 (12 atoms): 750 s on 16 vCPUs (AMD EPYC).", "a crystal's single points in VASP, in r²SCAN+rVV10, r²SCAN, PBEsol and the LDA, with Bader's charges by critic2, 2 runs (12 atoms): 192 to 322 s each on 16 vCPUs (AMD EPYC).", "a crystal's HSE06 single point in VASP, after one in r²SCAN+rVV10, 2 runs (12 atoms): 929 to 1,123 s each on 32 vCPUs (AMD EPYC).", "a film's single points in VASP, in r²SCAN+rVV10, r²SCAN, PBEsol and the LDA, with Bader's charges by critic2 (12 atoms): 250 s on 8 vCPUs (AMD EPYC).", "a molecule's r²SCAN+rVV10 relaxation in VASP, and its single points in the other functionals (3 atoms): 457 s on 16 vCPUs (AMD EPYC)."]}